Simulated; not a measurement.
{"formula": "Ti5NbPd4", "space_group": "P4/mmm", "property": "orbital make-up of the electronic states", "method": {"name": "r²SCAN, with Löwdin's projections of the states", "program": "our DFT code", "known_error": "In our tests on 61 crystals, our DFT code and VASP agreed within 0.05 eV on a centre and 1 point on a share nine times in ten, but another choice of orbitals often changes a share by 10 to 60% of itself, and typically moves a centre by 0.1 eV, or by 0.3 for an early metal's d and 0.7 for a metal's p."}, "notes": ["Our DFT code projects the states on free atoms' orbitals, made orthogonal by Löwdin's method, and our own script averages over energy, so counts and shares are approximate.", "A shell's centre is the mean energy of the middle 80% of its filled states, over all its element's atoms, and its marks are the means around their 10% and 90% points. Its count includes its share of the bonds, so a formally empty shell has one too.", "Energies are from the Fermi level, and states are counted down to −12 eV, or −17 for Ti 3d and Nb 4d. A shell may have gaps between its marks, so its centre is a mean and needn't be a level. Weight in a distant band can pull a mark far out, and the centre too.", "Densities of states are of both spins, and are converged to about 5%, except beside narrow peaks and in dips. Those at the Fermi level are averaged over about 0.1 eV, so beside a steep edge they take in its tail.", "The rest of the states lies in shells that aren't named, such as most elements' outer s, or in no orbital, as between the atoms. Most metals' empty p shells aren't projected on, so their neighbours' counts and shares take in part of that weight.", "The remaining notes are on the crystal's structure and ground state.", "r²SCAN can give a metal moments that are too large, or that the real one lacks, and can choose the wrong order."], "values": {"filled_shells": {"Ti 3d": {"electrons_per_atom": 2.8, "centre_eV": -1.81, "lower_mark_eV": -4.7, "upper_mark_eV": -0.2}, "Nb 4d": {"electrons_per_atom": 4.5, "centre_eV": -1.44, "lower_mark_eV": -3.2, "upper_mark_eV": -0.4}, "Pd 4d": {"electrons_per_atom": 9.2, "centre_eV": -4.0, "lower_mark_eV": -5.1, "upper_mark_eV": -2.5}}, "states_at_the_fermi_level_per_eV_per_atom": 0.92, "mean_states_per_eV_per_atom_in_ranges_from_the_fermi_level": {"−1.5 to 0 eV": 0.93, "−0.3 to 0 eV": 1.0, "0 to 0.3 eV": 1.03, "0 to 1.5 eV": 1.24}, "shares_at_the_fermi_level_percent": {"Ti 3d": 66, "Pd 4d": 10, "Nb 4d": 9, "the rest": 15}, "states_at_the_fermi_level_per_eV_per_atom_of_its_element": {"Ti 3d": 1.22, "Nb 4d": 0.85, "Pd 4d": 0.24}}, "structure": {"cell": {"a": 3.288, "c": 14.856}, "sites": [["Ti", "1a", 0, 0, 0], ["Ti", "2g", 0, 0, 0.195], ["Ti", "2g", 0, 0, 0.3966], ["Nb", "1d", 0.5, 0.5, 0.5], ["Pd", "2h", 0.5, 0.5, 0.0961], ["Pd", "2h", 0.5, 0.5, 0.2887]], "relaxed_in": "r²SCAN", "starting_structure": "a calculated one from the Alexandria database"}, "ground_state": {"method": "r²SCAN", "program": "our DFT code", "energy_above_hull_meV_per_atom": 56, "magnetic_order": "antiferromagnetic"}, "notes_on_the_results": {"notes": ["Within 1.5 eV of the Fermi level the density of states, per eV and atom and averaged over about 0.1 eV, is highest (1.53) at +0.35 eV. Within 1.5 eV of the Fermi level it is lowest (0.60) at the lower end of that range."]}, "run_times": {"this_property": ["Our DFT code, r²SCAN single point with density of states (20 atoms, 8×8×8 k-mesh, 14×14×14 k-mesh for the density of states, spin-polarised): 2.5 min on 16 vCPUs (AMD EPYC)."]}}